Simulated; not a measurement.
{"formula": "Y3TaO7", "space_group": "P-1", "property": "spin–orbit splittings at the band edges", "method": {"name": "r²SCAN with spin–orbit coupling", "program": "dft", "known_error": "In our tests on 11 semiconductors with no atom heavier than tellurium, r²SCAN's split-off energies were typically 5% under the measured ones (in Carrier and Wei, arXiv:cond-mat/0403409), while its gaps are usually too narrow, and its spin splittings have had only one test against measurement (Sakano et al., arXiv:1205.3005)."}, "notes": ["The bands, and so the gap, were made self-consistent with spin–orbit coupling, with no atom moved.", "The crystal has an inversion, which with time reversal keeps every level twofold, so no band's spins are split.", "Coordinates of k are in the reciprocal axes of the conventional cell.", "The remaining notes are on the crystal's structure and ground state.", "In a wide-gap oxide of Ti, V, Nb, Ta, Mo or W, the gap in r²SCAN is typically 0 to 15% below the measured edge of absorption, by our tests."], "structure": {"cell": {"a": 6.335, "b": 6.447, "c": 7.539, "alpha": 73.19, "beta": 89.79, "gamma": 82.39}, "sites": [["Y", "2i", 0.2633, 0.4634, 0.3838], ["Y", "2i", 0.2643, 0.4576, 0.8904], ["Y", "2i", 0.4555, 0.9927, 0.75], ["Ta", "1a", 0, 0, 0], ["Ta", "1b", 0, 0, 0.5], ["O", "2i", 0.0751, 0.6689, 0.1045], ["O", "2i", 0.079, 0.6768, 0.5542], ["O", "2i", 0.0863, 0.9599, 0.7607], ["O", "2i", 0.2906, 0.068, 0.0174], ["O", "2i", 0.2911, 0.0704, 0.4492], ["O", "2i", 0.443, 0.3474, 0.6647], ["O", "2i", 0.4602, 0.3612, 0.1595]], "relaxed_in": "r²SCAN", "starting_structure": "a guess, made by putting other elements into another crystal's structure, and relaxing or resizing it with learned potentials"}, "values": {"r²SCAN_gap_without_the_coupling_eV": 4.14, "r²SCAN_gap_with_the_coupling_eV": 4.09, "valence_top_at": "Γ", "conduction_bottom_at": "zone-boundary point k = (0.5, 0, 0)", "valence_spin_splitting_meV": 0, "valence_spin_splitting_coefficient_α_eV_Å": 0, "conduction_spin_splitting_meV": 0, "conduction_spin_splitting_coefficient_α_eV_Å": 0}, "ground_state": {"method": "r²SCAN", "program": "dft", "energy_above_hull_meV_per_atom": 0, "magnetic_order": "none"}, "notes_on_the_results": {"notes": ["Without the coupling, neither edge is a threefold level that lies clear of the other bands, so no split-off energy is given."]}, "run_times": {"this_property": ["r²SCAN+SOC single point with band energies (22 atoms, 36 k-points, with a search for the band edges over many further k-points): 21 s on 16 vCPUs (AMD EPYC)."]}}